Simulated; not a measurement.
{"material": "amorphous Zn₅₂Sn₄₈ oxide", "nominal_atomic_percent": {"O": 59.68, "Sn": 19.35, "Zn": 20.97}, "how_its_cells_were_made": "The learned potential PET-MAD-S 1.6 cooled 6 melts of about 100 atoms (starting temperature 3200 to 3700 K) at 70 to 81 K/ps, with its pressure corrected to DFT's, to 45% of their starting temperature, and then to 300 K in a few ps. VASP, in r²SCAN+rVV10 without spin, then relaxed each glass's atoms and volume at 0 K. Springs kept the hot anions from pairing. So fast a quench leaves more disorder than a real glass has, and the composition may really crystallise or unmix.", "cells": 6, "density": {"method": "The volume that VASP's r²SCAN+rVV10 gave after the learned potential's quench.", "known_error": "It was 4% from the measured density (root mean square) in 45 oxide glasses and dense films.", "g_per_cm3": 6.22}, "thermal_conductivity": {"method": "Calculated by the harmonic theory of Allen and Feldman, in r²SCAN+rVV10 without spin, by our plane-wave PAW DFT code. That relaxed each cell's atoms again at its volume, to 0.003 eV/Å, and found its force constants by perturbation theory, at 500 eV and Γ. They were interpolated to 4×4×4 wavevectors, with the long-ranged forces of the Born charges. A mode's diffusivity sums its couplings to the others by the heat flux, and we gave that sum's delta function a Gaussian's standard deviation of 0.95 to 1 meV, which is four spacings of the lower half of the modes. The modes have Bose–Einstein statistics, and the structure is frozen at every temperature. Anharmonicity, the long free paths of sound waves, any electrons' heat and a film's interfaces are left out.", "known_error": "It usually reads low, and it failed its check on films. For about 55 bulk oxide glasses at room temperature, it gave a median 0.8 of the measured value, and 0.65 to 1.1 for eight in ten. About a quarter of those were measured as diffusivities, which we multiplied by our own heat capacities. For 19 oxide and nitride films the median was 0.8 too, but that range was 0.5 to 1.6, and it predicted the changes between one laboratory's films no better than assuming none. In–Zn and In–Ga–Zn oxides read 0.45 to 0.75, and no oxide of Hf or Zr could be checked. Other temperatures are nearly unchecked, and the cold values can be much lower still, as Si₃N₄'s was at 100 K.", "numerical_tests": "In tests on three to fourteen oxide cells each, other k-points, a higher cutoff or HSE06 moved the value at 300 K by under 2%. Twice the atoms moved Al₂O₃'s by 2%, and SiO₂'s by −1 ± 8%. VASP's force constants, with our own sum, agreed within 3% in two cells.", "cautions": ["Some of these results are doubtful; see the notes after them."], "at_300_k_w_per_m_k": 0.82, "its_standard_error_over_the_cells": 0.01, "by_cell_at_300_k_w_per_m_k": {"1": 0.827, "2": 0.825, "3": 0.841, "4": 0.774, "5": 0.835, "6": 0.817}, "thermal_diffusivity_at_300_k_mm2_per_s": 0.314, "by_temperature_w_per_m_k": {"100 K": 0.463, "150 K": 0.607, "200 K": 0.705, "250 K": 0.773, "300 K": 0.82, "400 K": 0.877, "500 K": 0.908, "600 K": 0.927}, "notes_on_the_results": {"cautions": ["In cell 3, the Bragg reflections are near or over our limit for a glass, so there may be some crystalline order."]}}, "minimum_thermal_conductivity": {"method": "Cahill and Pohl's formula, for comparison, with the speeds of sound from Voigt's averages of VASP's r²SCAN+rVV10 elastic constants. For those a learned potential proposed how the ions follow a strain.", "known_error": "For about 75 oxides and nitrides, the value at 300 K was a median 1.0 times the measured one, and 0.7 to 1.6 for eight in ten. Such cells' Young's moduli average about a fifth under the measured ones, so the speeds are probably a tenth low.", "longitudinal_and_transverse_speeds_km_per_s": [5.32, 2.68], "at_300_k_w_per_m_k": 0.98, "at_high_temperature_w_per_m_k": 1.1}, "thermodynamics": {"method": "Our harmonic sums over the same r²SCAN+rVV10 modes of our DFT code, at constant volume.", "known_error": "They weren't checked against measurements. They leave out anharmonicity, expansion, the glass transition and the configurational entropy.", "heat_capacity_j_per_g_k": {"100 K": 0.187, "150 K": 0.272, "200 K": 0.337, "250 K": 0.385, "300 K": 0.419, "400 K": 0.463, "500 K": 0.487, "600 K": 0.502}, "vibrational_entropy_at_300_k_j_per_k_and_mole_of_atoms": 21.4, "zero_point_energy_mev_per_atom": 63.7}, "vibrations": {"method": "Our sums over the same harmonic r²SCAN+rVV10 modes and Allen–Feldman diffusivities of our DFT code, with the cells pooled. A participation ratio is 1 where all atoms share a mode's energy equally.", "known_error": "They weren't checked against measurements. In four cells of various glasses, VASP's wavenumbers agreed within about 5 cm⁻¹ (root mean square). So small a cell describes the lowest band poorly, and overstates a localised mode's participation ratio.", "columns": ["per cent of the modes", "their mean diffusivity in mm²/s", "per cent of the conductivity at 300 K", "their mean participation ratio at Γ", "per cent of the infrared intensity at Γ, by the Born charges of every cell"], "by_wavenumber_per_cm": {"0 to 50": [1.5, 0.924, 5.8, 0.16, 0.2], "50 to 100": [8.9, 0.463, 16.8, 0.29, 1.2], "100 to 150": [12.2, 0.393, 19.0, 0.32, 2.2], "150 to 200": [10.1, 0.387, 15.1, 0.38, 4.2], "200 to 250": [9.1, 0.333, 11.3, 0.39, 6.4], "250 to 300": [7.8, 0.237, 6.5, 0.38, 7.1], "300 to 350": [6.0, 0.185, 3.8, 0.31, 10.0], "350 to 400": [5.2, 0.182, 3.0, 0.22, 10.7], "400 to 450": [6.1, 0.213, 3.8, 0.24, 13.7], "450 to 500": [6.3, 0.239, 4.1, 0.24, 14.6], "500 to 550": [6.0, 0.243, 3.6, 0.25, 9.2], "550 to 600": [6.1, 0.231, 3.2, 0.23, 7.3], "600 to 650": [5.5, 0.202, 2.3, 0.2, 5.7], "650 to 700": [4.5, 0.153, 1.3, 0.14, 4.0], "700 to 750": [3.3, 0.081, 0.4, 0.08, 2.3], "750 to 800": [1.3, 0.039, 0.1, 0.04, 1.1], "800 to 850": [0.2, 0.008, 0.0, 0.03, 0.1]}}, "dielectric_response": {"method": "Perturbation theory in r²SCAN+rVV10 by our DFT code, on a shifted 2×2×2 mesh, with the ions' part from the harmonic modes at Γ. One soft mode can dominate that part in a cell, so these are medians over every cell.", "known_error": "These weren't themselves checked against measurements. In 356 oxide cells both constants were a median 2% above those of a method in VASP, whose static constant erred by about 25% against measured oxides. That one was 1.6 to 1.8 times too high for five of nine films with much La or Zr, and only 0.4 to 0.6 of the four highest measured constants, those of Nb₂O₅, SrTa₂O₆, LaLuO₃ and a bismuth borate.", "electronic_dielectric_constant": 4.28, "static_dielectric_constant": 14.9, "mean_born_charges_e": {"O": -2.07, "Sn": 3.99, "Zn": 2.2}}, "run_times": ["r²SCAN+rVV10 relaxation, perturbation theory with a field and Allen–Feldman sums in our DFT code, 6 runs (99 to 102 atoms): 562 to 719 s each on 16 vCPUs (AMD EPYC)."]}